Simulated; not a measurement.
{"formula": "Ba2B4Se13", "space_group": "P2_1/c", "property": "point defect", "of": {"defect": "interstitial H"}, "method": {"name": "HSE06 supercell at one k-point, with the atoms held where r²SCAN left them after a search in PBEsol, and corrected for its size", "program": "VASP 6.6.1, with our DFT code for the band gap and the permittivities, and pydefect 0.10.1 for the correction"}, "notes": ["Charges from +1 to −1 were calculated, in a supercell of 76 atoms whose images lie 11.8 Å apart. There, at one mean-value k-point, away from Γ, VASP relaxed eleven defect structures with PBEsol, and then, with r²SCAN, the best at each charge that the defect held. A relaxation stops, often at its first step in the second functional, once it is predicted to gain under 4 meV more in the first or 8 meV in the second, and that gain is counted. One that runs out of steps may have up to 50 meV left. The size correction (after Kumagai and Oba) uses a static permittivity of 8.4 to 11.1 by axis.", "Only its likeliest places were calculated, so a lower one may have been missed. Only the nearest neighbours are listed, so longer bonds may be left out.", "The remaining notes are on the crystal's structure and ground state.", "The gap in r²SCAN is typically 20 to 30% too narrow, by our tests."], "values": {"host_band_gap_eV": 2.25, "stable_charges": [1, -1], "transition_levels": [{"charges": "+1/-1", "above_valence_band_eV": 0.88, "below_conduction_band_eV": 1.37}]}, "structure": {"cell": {"a": 12.89, "b": 11.791, "c": 13.103, "beta": 103.54}, "sites": [["Ba", "4e", 0.1028, 0.1008, 0.2197], ["Ba", "4e", 0.3624, 0.5909, 0.1081], ["B", "4e", 0.0299, 0.726, 0.0876], ["B", "4e", 0.2167, 0.2204, 0.52], ["B", "4e", 0.2368, 0.7314, 0.2948], ["B", "4e", 0.4842, 0.7269, 0.3993], ["Se", "4e", 0.0395, 0.1501, 0.8381], ["Se", "4e", 0.0864, 0.1153, 0.4878], ["Se", "4e", 0.1026, 0.6823, 0.4905], ["Se", "4e", 0.1323, 0.6254, 0.1951], ["Se", "4e", 0.1655, 0.6734, 0.8915], ["Se", "4e", 0.1849, 0.1131, 0.9844], ["Se", "4e", 0.2821, 0.2061, 0.6777], ["Se", "4e", 0.2976, 0.6422, 0.7144], ["Se", "4e", 0.3107, 0.1433, 0.433], ["Se", "4e", 0.3543, 0.621, 0.3706], ["Se", "4e", 0.419, 0.1545, 0.1857], ["Se", "4e", 0.4415, 0.6087, 0.8637], ["Se", "4e", 0.4552, 0.2255, 0.9426]], "relaxed_in": "r²SCAN", "starting_structure": "a measured one from the Crystallography Open Database"}, "ground_state": {"method": "r²SCAN", "program": "our DFT code", "energy_above_hull_meV_per_atom": 0, "magnetic_order": "none"}, "notes_on_the_results": {"notes": ["VASP then ran HSE06 on four of the defect's structures and on the perfect cell, with the atoms held. Those are the states that were stable in r²SCAN or might become so, and the hybrid hasn't tested any other charge. The valence-band top is the perfect cell's highest level, moved by r²SCAN's step from its k-point to the true top, and the gap of 2.2 eV is HSE06's by our DFT code.", "As the Fermi level rises through the gap, the defect's charge goes from +1 to −1. (+1/−1) lies 0.88 eV above the valence-band top and 1.37 eV below the conduction-band bottom. It takes more than one electron at once (negative U), and there the charge 0 lies 0.18 eV higher.", "Counting from the valence-band top, the study from r²SCAN's energies, in the same gap, has (+1/−1) at 0.83 eV.", "At a charge of +1, it has 1 Se at 1.50 Å. At a charge of −1, it has 1 Se at 1.49 Å, and one Se atom has moved 0.7 Å towards it."], "on_the_method": {"known_error": "This sort of defect wasn't checked systematically, but donors' levels deeper than 0.1 eV were 0.3 eV from measured ones on average, and anion vacancies' 0.5 eV."}}, "run_times": {"this_property": ["Our DFT code, r²SCAN single point (76 atoms, 6 k-points): 21 s on 16 vCPUs (AMD EPYC).", "Our DFT code, HSE06 single point with band energies (76 atoms, 2 k-points, bands at 1 k-point): 45 min on 32 vCPUs (AMD EPYC).", "Our DFT code, r²SCAN single point with band energies (76 atoms, 12 k-points, bands at 4 k-points): 39 s on 16 vCPUs (AMD EPYC).", "Our DFT code, r²SCAN DFPT Γ-point phonons, permittivity and Born charges with their ground state (76 atoms, 8 k-points, further k-points of its own for the field's response): 32 min on 16 vCPUs (AMD EPYC).", "pydefect, finite-size charge corrections, 31 runs: 2 to 4 s each on 4 vCPUs (Intel Xeon), summing to 79 s.", "Its runs, timed or not, include those on the perfect crystal, and the semilocal search for the defect's structures."]}}